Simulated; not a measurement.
{"material": "amorphous Sb₁₅Si₁₅Se₇₀", "nominal_atomic_percent": {"Sb": 15.0, "Se": 70.0, "Si": 15.0}, "how_its_cells_were_made": "A learned potential (a NEP) cooled 6 melts of about 100 atoms (starting temperature 1200 K) at 0.7 K/ps, under 0.3 GPa, and another, PET-MAD, annealed them. VASP, in r²SCAN+rVV10 without spin, then relaxed each glass's atoms and volume at 0 K. The melts were cooled under a load, which was chosen to bring six trial glasses near their measured densities. So fast a quench leaves more disorder than a real glass has, and the composition may really crystallise or unmix.", "cell": "Number 6 of 6. One cell's values scatter about the glass's.", "atoms_in_the_cell": {"Sb": 16, "Se": 72, "Si": 15}, "structure": {"method": "A learned potential's quench, last relaxed in r²SCAN+rVV10 by our DFT code.", "cubic_cell_side_angstrom": 14.785, "positions_angstrom": {"Sb": [[3.32, 0.97, 7.22], [12.09, 11.15, 14.07], [3.84, 5.31, 6.65], [9.41, 12.81, 1.35], [3.54, 3.12, 11.55], [10.39, 3.24, 12.02], [12.74, 1.51, 1.89], [0.83, 10.2, 4.76], [3.59, 3.6, 3.2], [8.87, 5.21, 2.61], [0.06, 8.94, 10.41], [2.1, 6.49, 12.89], [4.26, 10.15, 10.5], [7.72, 7.36, 14.36], [9.41, 0.18, 8.92], [0.2, 4.8, 3.67]], "Se": [[5.13, 0.61, 0.83], [5.57, 0.49, 3.13], [2.29, 5.71, 2.44], [7.56, 1.17, 10.47], [12.31, 5.23, 5.91], [7.49, 9.99, 14.51], [10.27, 7.6, 13.92], [10.8, 7.19, 8.71], [6.52, 12.34, 11.8], [7.35, 1.99, 3.61], [5.62, 4.46, 12.31], [4.85, 14.04, 8.48], [10.66, 9.56, 2.68], [14.27, 6.4, 10.36], [3.01, 7.79, 5.93], [13.44, 0.38, 10.52], [5.84, 9.09, 4.92], [2.03, 13.39, 2.82], [8.79, 4.35, 0.09], [5.36, 4.81, 4.67], [1.5, 9.29, 12.68], [10.44, 13.57, 11.99], [1.18, 0.65, 14.54], [1.3, 0.65, 3.78], [2.9, 8.03, 9.7], [12.23, 4.47, 13.38], [4.93, 2.78, 8.31], [13.98, 12.38, 12.76], [4.73, 12.28, 13.44], [14.16, 13.78, 7.06], [12.08, 11.68, 9.52], [5.05, 10.38, 8.04], [0.12, 6.54, 14.57], [6.1, 8.55, 11.36], [7.69, 10.6, 4.96], [7.59, 7.43, 2.14], [8.47, 12.51, 8.9], [2.67, 9.5, 2.79], [1.5, 1.56, 9.0], [5.83, 6.69, 7.85], [13.78, 0.57, 4.1], [0.41, 5.43, 8.4], [4.31, 0.78, 12.35], [5.53, 12.98, 0.69], [14.48, 3.34, 1.56], [13.76, 11.76, 3.83], [2.53, 12.06, 5.88], [11.68, 3.46, 9.76], [4.08, 7.04, 14.51], [12.79, 8.63, 12.09], [4.61, 10.49, 3.35], [1.46, 12.57, 9.57], [7.91, 0.84, 6.92], [11.39, 5.8, 2.12], [2.45, 3.82, 13.9], [9.42, 13.6, 3.82], [11.98, 12.94, 1.15], [9.07, 4.43, 7.35], [14.7, 10.0, 7.24], [9.45, 9.89, 11.33], [8.85, 5.17, 11.16], [0.86, 13.34, 0.78], [13.82, 9.85, 0.71], [13.93, 8.22, 3.96], [9.05, 0.51, 0.64], [1.65, 3.51, 5.4], [10.81, 2.36, 3.53], [11.2, 10.01, 6.09], [2.02, 0.18, 12.41], [14.12, 6.58, 6.65], [8.91, 7.14, 5.23], [5.58, 3.87, 1.22]], "Si": [[10.38, 6.19, 6.73], [4.53, 4.8, 14.3], [6.34, 0.97, 8.56], [10.75, 5.54, 14.75], [9.57, 9.28, 4.67], [7.35, 10.23, 12.27], [10.11, 5.06, 9.3], [0.25, 14.46, 9.03], [0.86, 12.06, 7.41], [14.35, 8.55, 13.75], [9.21, 0.87, 2.87], [12.42, 9.92, 4.12], [4.23, 8.28, 7.8], [12.58, 13.16, 11.19], [9.99, 11.88, 10.43]]}}, "density": {"method": "The volume that VASP's r²SCAN+rVV10 gave after the learned potential's quench.", "known_error": "It was about 4% under the measured density in 32 chalcogenide glasses and films.", "g_per_cm3": 4.14}, "thermal_conductivity": {"method": "Calculated by the harmonic theory of Allen and Feldman, in r²SCAN+rVV10 without spin, by our plane-wave PAW DFT code. That relaxed the cell's atoms again at its volume, to 0.003 eV/Å, and found its force constants by perturbation theory, at 300 eV and Γ. They were interpolated to 4×4×4 wavevectors, with the long-ranged forces of the Born charges. A mode's diffusivity sums its couplings to the others by the heat flux, and we gave that sum's delta function a Gaussian's standard deviation of 0.39 meV, which is four spacings of the lower half of the modes. The modes have Bose–Einstein statistics, and the structure is frozen at every temperature. Anharmonicity, the long free paths of sound waves, any electrons' heat and a film's interfaces are left out.", "known_error": "It usually reads low, and it failed its check on changes. For about 35 chalcogenide glasses and films at room temperature, it gave a median of about 0.75 of the measured value, and 0.6 to 1.15 for eight in ten. Most bulk selenides read about 0.7, as did Ge₂Sb₂Te₅, the best-measured film, while one laboratory's films and two Te-rich glasses mostly read high. It followed the changes among bulk Ge–Ga–Se glasses, but among like tellurides it did worse than assuming none. Other temperatures are unchecked, and many such glasses soften or crystallise below 600 K.", "at_300_k_w_per_m_k": 0.12, "along_x_y_and_z_at_300_k_w_per_m_k": [0.14, 0.104, 0.115], "by_temperature_w_per_m_k": {"100 K": 0.108, "150 K": 0.114, "200 K": 0.117, "250 K": 0.119, "300 K": 0.12, "400 K": 0.121, "500 K": 0.121, "600 K": 0.121}}, "dielectric_response": {"method": "Perturbation theory in r²SCAN+rVV10 by our DFT code, on one shifted k-point, with the ions' part from the harmonic modes at Γ. One soft mode can dominate that part in a cell.", "known_error": "These weren't checked against measurements, and defect levels in a quenched cell's gap can inflate them. In 99 chalcogenide cells the electronic constant was a median 6% above that of a method in VASP, and the static one 9%.", "electronic_dielectric_constant": 6.87, "static_dielectric_constant": 10.7, "mean_born_charges_e": {"Sb": 2.57, "Se": -1.06, "Si": 2.36}}, "run_times": ["r²SCAN+rVV10 relaxation, perturbation theory with a field and Allen–Feldman sums in our DFT code (103 atoms): 3,060 s on 16 vCPUs (AMD EPYC)."]}